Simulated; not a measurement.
{"formula": "Ti5MnIr6", "space_group": "P2/m", "property": "magnetic ground state among collinear orders", "method": {"name": "r²SCAN", "program": "dft", "known_error": "On metals of V to Ni other than oxides and halides in our tests, it told rightly whether a magnet has a net moment or is an antiferromagnet in 82 of 96, made strong magnets' net moments 14% too large on average, and gave moments to 13 of 22 that have no magnetic order. Its competing phases and elements may have used any of our builds. Put on one zero, their energies agreed within 0.13 meV per atom in nine of ten, but about one magnetic run in fifty ended in another state."}, "notes": ["The moments are spins alone, and a site's is that within a sphere whose radius is about 0.4 of its atom's shortest bond.", "A label such as Ti1 counts that element's sites, in the structure's order.", "The values with spin–orbit coupling rest on a further run, with no atom moved and the spins started along c. All the others leave it out.", "Plain r²SCAN's moments in the antiferromagnetic metals that we tested were about right where the measured ones are large, but 1 to 2 μB too high where those are about 2 μB or less. Plain r²SCAN also gives moments, small or large, to many metals that have no magnetic order."], "caution": "Some of these results are doubtful; see the notes after them.", "structure": {"cell": {"a": 4.51, "b": 5.862, "c": 6.799, "beta": 100.19}, "sites": [["Ti", "1a", 0, 0, 0], ["Ti", "2m", 0.3121, 0, 0.6702], ["Ti", "2n", 0.3096, 0.5, 0.6783], ["Mn", "1b", 0, 0.5, 0], ["Ir", "2j", 0.5, 0.2485, 0], ["Ir", "4o", 0.1956, 0.2511, 0.3456]], "relaxed_in": "r²SCAN", "starting_structure": "a calculated one from the Alexandria database"}, "values": {"magnetic_order": "antiferromagnetic", "kind_of_order_is_decided_in_this_method": true, "net_moment_μB_per_formula_unit": 0.0, "site_moments_μB": {"Ti1": [0.12, -0.12], "Mn": [3.89, -3.89]}, "with_spin_orbit": {"sizes_of_spin_moments_μB": {"Mn": 3.88}}, "without_it_on_the_same_k_points": {"sizes_of_spin_moments_μB": {"Mn": 3.89}}, "list_of_orders": [{"order": "the ground state's order (spins opposed in all of the Mn–Mn pairs at 4.51 Å, none at 5.87 Å and all at 6.79 Å)", "energy_meV_per_magnetic_atom": -24}, {"order": "spins opposed in all of the Mn–Mn pairs at 4.51 Å, none at 5.87 Å and none at 6.79 Å", "energy_meV_per_magnetic_atom": -17.9}, {"order": "spins opposed in all of the Mn–Mn pairs at 4.51 Å, all at 5.87 Å and all at 6.79 Å", "energy_meV_per_magnetic_atom": -16.0}, {"order": "spins opposed in all of the Mn–Mn pairs at 4.51 Å, all at 5.87 Å and none at 6.79 Å", "energy_meV_per_magnetic_atom": -15.3}, {"order": "parallel spins", "energy_meV_per_magnetic_atom": 0}]}, "ground_state": {"method": "r²SCAN", "program": "dft", "energy_above_hull_meV_per_atom": 7}, "notes_on_the_results": {"notes": ["By their coarse meshes of k-points, the list's energies can be several meV off.", "Spins are opposed in all of the Mn–Mn pairs at 4.51 Å and in none at 5.86 Å. The spins form alternating (1 0 −1) layers, 4.0 Å apart.", "This is the lowest state found from eight collinear starts. The list's distances and energies, per Mn, are from rougher runs with fewer k-points, on the structure relaxed from parallel spins. With the two compared states relaxed and with the full k-points, this state lies 15.2 meV per Mn below parallel spins. The list leaves out further states, from −7.2 up."]}}